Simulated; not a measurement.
{"formula": "Cu2CdSiSeS3", "space_group": "Cm", "property": "large polarons", "method": {"name": "r²SCAN, by Fröhlich's model and Feynman's solution of it, from the band masses, the Born charges and the vibrations at Γ", "program": "dft", "known_error": "In our tests on six simple semiconductors and halides, the electrons' coupling lay within 20% of the value that follows from measurements in five (listed by Devreese, arXiv:cond-mat/0004497) and was half of it in CuCl (whose measured phonon we took from memory), and holes, edges of d or f bands and compounds of Pb, Bi or Po weren't tested."}, "notes": ["Spin–orbit coupling is left out. Where an edge is made of the levels of Se, other than s levels, it can change that carrier's mass severalfold, and the other values change with the mass.", "Masses are in electron masses, at the polar phonons' energy from each band edge, and α is the Fröhlich coupling. The model leaves out short-range forces, which can trap a carrier whatever its α.", "Here k is in the reciprocal vectors of the cell that is given.", "The remaining notes are on the crystal's structure and ground state.", "r²SCAN puts Cu's and Ag's filled d levels too high, so such a compound's gap is typically 0.6 to 1.1 eV too narrow, and can close."], "caution": "Some of these results are doubtful; see the notes after them.", "structure": {"cell": {"a": 7.823, "b": 7.805, "c": 6.473, "beta": 126.49}, "sites": [["Cu", "4b", 0, 0.2357, 0], ["Cd", "2a", 0.4908, 0, 0.4784], ["Si", "2a", 0.9813, 0, 0.4806], ["Se", "2a", 0.3443, 0, 0.7537], ["S", "2a", 0.8945, 0, 0.7394], ["S", "4b", 0.3595, 0.2823, 0.2265]], "relaxed_in": "r²SCAN", "starting_structure": "a calculated one from the Open Quantum Materials Database"}, "values": {"electron_frohlich_coupling": 0.386, "electron_polaron_binding_meV": 12, "electron_polaron_mass_m_e": 0.21, "hole_frohlich_coupling": 0.855, "hole_polaron_binding_meV": 26, "hole_polaron_mass_m_e": 1.1, "mean_longitudinal_polar_phonon_meV": 30}, "ground_state": {"method": "r²SCAN", "program": "dft", "energy_above_hull_meV_per_atom": 14, "magnetic_order": "none"}, "notes_on_the_results": {"notes": ["ε∞ is 7.16 and ε₀ is 9.92, and 1/ε∞ − 1/ε₀, as a mean over directions, is 0.0388. The longitudinal polar modes that screen most lie between 7 and 63 meV. One mean stands for them only roughly.", "Electrons, at Γ: the conductivity mass is 0.20, and α uses ⟨√m⟩² = 0.19. Summed over the polar modes, α is 0.39, and with a mean phonon of 30 meV the length √(ħ/2mω) is 25.7 Å. The polaron is bound by 11.6 meV, and its mass is 0.21.", "Holes, at Γ: the conductivity mass is 0.95, and α uses ⟨√m⟩² = 0.94, over 2 bands. Summed over the polar modes, α is 0.85, and with a mean phonon of 30 meV the length √(ħ/2mω) is 11.7 Å. The polaron is bound by 25.7 meV, and its mass is 1.1. By direction and band, the masses run from about 0.24 to 3.1 or more, so one mass stands for them only roughly. Another valley at a point near k = (1, 0, −0.5), 0.08 eV further from the gap, is left out.", "Each band within 0.12 eV of an edge is calculated out to 0.4 Å⁻¹ from it, and interpolated smoothly between the calculated directions. The conductivity mass is from the carriers' mean squared speed in those bands, by Boltzmann's weights. Their kT is set to two fifths of the phonons' energy, so that a parabolic band's current would be carried at that energy.", "For the coupling and the range of masses, a band is taken as a parabola in each direction, which understates α and the polaron's mass where it flattens further out. Where it doesn't reach the phonons' energy, the parabola is fitted where it comes nearest to that, and is rough. In the coupling, a split-off band counts by its Boltzmann factor at 300 K, or is left out if it's over 0.04 eV away and flat in some direction. A polaron's mass is the conductivity mass times the factor that Feynman's whole solution gives for the ellipsoid that best fits its band.", "With so narrow a calculated gap, ε∞ and a light band's mass can be far off, and the polarons' values with them."]}, "run_times": {"this_property": ["r²SCAN DFPT Γ-point phonons, permittivity and Born charges with their ground state (8 atoms, 128 k-points, further k-points of its own for the field's response): 3.9 min on 16 vCPUs (Intel Xeon).", "r²SCAN single point with band energies, 4 runs (8 atoms, 60 k-points): from 10 s (bands at 29 k-points) to 25 s (bands at 105 k-points) on 4 vCPUs (AMD EPYC), summing to 62 s.", "Together these used 66 vCPU-minutes."]}}